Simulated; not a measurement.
{"material": "amorphous Sb₄₀Se₃₄Te₂₆", "nominal_atomic_percent": {"Sb": 40.0, "Se": 34.0, "Te": 26.0}, "how_its_cells_were_made": "A learned potential (a NEP) cooled 6 melts of about 100 atoms (starting temperature 1200 K) at 0.7 to 2.1 K/ps, under 0.3 GPa, and another, PET-MAD, annealed them. VASP, in r²SCAN+rVV10 without spin, then relaxed each glass's atoms and volume at 0 K. The melts were cooled under a load, which was chosen to bring six trial glasses near their measured densities. So fast a quench leaves more disorder than a real glass has, and the composition may really crystallise or unmix.", "remarks": ["Some of these results are doubtful; see the notes after them."], "cell": "Number 4 of 5. One cell's values scatter about the glass's.", "atoms_in_the_cell": {"Sb": 40, "Se": 34, "Te": 26}, "structure": {"method": "A learned potential's quench, last relaxed in r²SCAN+rVV10 by our DFT code.", "cubic_cell_side_angstrom": 14.852, "positions_angstrom": {"Sb": [[13.23, 4.09, 0.54], [10.3, 5.48, 12.91], [6.5, 13.01, 7.03], [3.79, 6.98, 11.23], [8.27, 8.74, 5.27], [9.56, 5.89, 2.13], [10.18, 9.49, 12.43], [14.83, 13.0, 7.34], [9.75, 4.4, 5.27], [11.56, 1.9, 12.02], [0.28, 11.16, 14.65], [1.89, 6.86, 0.38], [13.21, 13.92, 1.1], [3.0, 11.27, 5.28], [6.93, 1.33, 9.7], [2.98, 2.95, 0.7], [10.12, 7.04, 8.98], [7.23, 2.44, 13.47], [5.4, 12.49, 2.52], [1.68, 11.68, 10.93], [6.7, 1.83, 4.21], [11.64, 13.66, 4.58], [0.59, 0.51, 3.85], [13.73, 6.91, 8.02], [4.93, 9.14, 8.16], [4.14, 10.16, 13.89], [0.47, 9.29, 7.48], [2.64, 5.39, 7.72], [10.84, 2.43, 8.11], [12.06, 12.87, 12.03], [5.09, 5.9, 4.0], [7.21, 13.26, 14.05], [14.52, 3.19, 9.8], [10.63, 12.42, 7.98], [2.68, 0.98, 7.34], [12.53, 8.18, 0.81], [2.95, 14.19, 14.07], [0.56, 7.29, 4.36], [6.68, 10.22, 10.27], [8.98, 14.3, 1.38]], "Se": [[5.52, 14.08, 9.24], [8.08, 7.92, 10.31], [0.02, 5.4, 6.23], [0.25, 1.29, 6.39], [11.64, 3.94, 10.12], [12.07, 3.56, 6.11], [14.19, 13.01, 3.88], [12.52, 14.24, 7.19], [7.71, 13.34, 3.44], [9.57, 11.95, 11.75], [2.81, 8.87, 9.69], [2.65, 12.08, 0.8], [9.48, 7.2, 14.73], [9.4, 8.37, 2.95], [10.42, 7.93, 6.54], [3.78, 11.6, 7.75], [10.61, 3.56, 14.65], [12.3, 10.26, 13.87], [10.89, 11.38, 5.58], [3.28, 8.58, 1.91], [5.68, 8.47, 12.31], [12.02, 14.8, 10.28], [11.5, 14.58, 13.93], [9.27, 2.02, 4.28], [7.03, 6.48, 5.69], [1.33, 0.84, 0.74], [8.76, 4.0, 7.68], [5.36, 10.63, 4.44], [7.89, 10.96, 7.85], [0.43, 13.15, 12.77], [5.4, 14.75, 0.47], [0.08, 8.87, 1.68], [13.8, 11.06, 8.79], [13.92, 9.19, 5.27]], "Te": [[3.33, 14.05, 4.5], [1.13, 14.38, 9.5], [10.95, 12.32, 1.91], [4.39, 12.22, 11.89], [1.32, 4.64, 2.29], [11.96, 8.65, 10.42], [6.0, 3.21, 6.64], [5.02, 1.99, 11.76], [8.92, 14.62, 7.34], [8.66, 0.54, 11.87], [1.3, 9.29, 12.8], [4.41, 5.61, 14.42], [12.66, 1.39, 2.56], [5.66, 7.71, 1.86], [12.36, 5.61, 2.84], [2.23, 4.17, 13.14], [14.44, 2.37, 12.49], [7.75, 4.67, 11.9], [2.59, 2.93, 9.46], [6.74, 10.74, 0.51], [0.41, 5.93, 10.18], [3.39, 3.38, 5.55], [6.37, 3.92, 2.37], [13.47, 6.39, 13.7], [3.03, 7.86, 5.72], [5.28, 6.01, 9.03]]}}, "density": {"method": "The volume that VASP's r²SCAN+rVV10 gave after the learned potential's quench.", "known_error": "It was about 4% under the measured density in 32 chalcogenide glasses and films.", "g_per_cm3": 5.51}, "thermal_conductivity": {"method": "Calculated by the harmonic theory of Allen and Feldman, in r²SCAN+rVV10 without spin, by our plane-wave PAW DFT code. That relaxed the cell's atoms again at its volume, to 0.003 eV/Å, and found its force constants by perturbation theory, at 300 eV and Γ. They were interpolated to 4×4×4 wavevectors, with the long-ranged forces of the Born charges. A mode's diffusivity sums its couplings to the others by the heat flux, and we gave that sum's delta function a Gaussian's standard deviation of 0.3 meV, which is four spacings of the lower half of the modes. The modes have Bose–Einstein statistics, and the structure is frozen at every temperature. Anharmonicity, the long free paths of sound waves, any electrons' heat and a film's interfaces are left out.", "known_error": "It usually reads low, and it failed its check on changes. For about 35 chalcogenide glasses and films at room temperature, it gave a median of about 0.75 of the measured value, and 0.6 to 1.15 for eight in ten. Most bulk selenides read about 0.7, as did Ge₂Sb₂Te₅, the best-measured film, while one laboratory's films and two Te-rich glasses mostly read high. It followed the changes among bulk Ge–Ga–Se glasses, but among like tellurides it did worse than assuming none. Other temperatures are unchecked, and many such glasses soften or crystallise below 600 K.", "cautions": ["Some of these results are doubtful; see the notes after them."], "at_300_k_w_per_m_k": 0.177, "along_x_y_and_z_at_300_k_w_per_m_k": [0.173, 0.169, 0.188], "by_temperature_w_per_m_k": {"100 K": 0.162, "150 K": 0.171, "200 K": 0.174, "250 K": 0.176, "300 K": 0.177, "400 K": 0.178, "500 K": 0.178, "600 K": 0.179}, "notes_on_the_results": {"cautions": ["In this cell, some interpolated modes away from Γ are imaginary, and are left out."]}}, "dielectric_response": {"method": "Perturbation theory in r²SCAN+rVV10 by our DFT code, on one shifted k-point, with the ions' part from the harmonic modes at Γ. One soft mode can dominate that part in a cell.", "known_error": "These weren't checked against measurements, and defect levels in a quenched cell's gap can inflate them. In 99 chalcogenide cells the electronic constant was a median 6% above that of a method in VASP, and the static one 9%. In this cell, the program warned that the k-points may be too few for this response.", "electronic_dielectric_constant": 14.5, "static_dielectric_constant": 47.5, "mean_born_charges_e": {"Sb": 3.41, "Se": -2.41, "Te": -2.09}}, "notes_on_the_results": {"remarks": ["1 of the 6 melts showed Bragg peaks at first, and ended amorphous only when cooled again, faster.", "1 of the 6 melts ended with crystallites or stacked layers, and is left out."]}, "run_times": ["r²SCAN+rVV10 relaxation, perturbation theory with a field and Allen–Feldman sums in our DFT code (100 atoms): 3,035 s on 16 vCPUs (AMD EPYC)."]}